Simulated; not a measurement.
{"formula": "Sr2CuSn3", "space_group": "Fmmm", "property": "orbital make-up of the electronic states", "method": {"name": "r²SCAN, with Löwdin's projections of the states", "program": "our DFT code", "known_error": "In our tests on 61 crystals, our DFT code and VASP agreed within 0.05 eV on a centre and 1 point on a share nine times in ten, but another choice of orbitals often changes a share by 10 to 60% of itself, and typically moves a centre by 0.1 eV, or by 0.3 for an early metal's d and 0.7 for a metal's p."}, "notes": ["Our DFT code projects the states on free atoms' orbitals, made orthogonal by Löwdin's method, and our own script averages over energy, so counts and shares are approximate.", "A shell's centre is the mean energy of the middle 80% of its filled states, over all its element's atoms, and its marks are the means around their 10% and 90% points. Its count includes its share of the bonds, so a formally empty shell has one too.", "Energies are from the Fermi level, and states are counted down to −12 eV, or −17 for Sn 5s and Sn 5p. A shell may have gaps between its marks, so its centre is a mean and needn't be a level. Weight in a distant band can pull a mark far out, and the centre too.", "Densities of states are of both spins, and are converged to about 5%, except beside narrow peaks and in dips. Those at the Fermi level are averaged over about 0.1 eV, so beside a steep edge they take in its tail.", "The rest of the states lies in shells that aren't named, such as most elements' outer s, or in no orbital, as between the atoms. Most metals' empty p shells aren't projected on, so their neighbours' counts and shares take in part of that weight.", "The empty d shell of Sr is projected on for the shares, and not for the counts.", "The d shell of Sr is wide enough to take in part of the neighbours' states, so its weight at the Fermi level can be too high.", "These states are calculated without spin–orbit coupling, which would split Sn 5p."], "values": {"filled_shells": {"Cu 3d": {"electrons_per_atom": 9.8, "centre_eV": -3.08, "lower_mark_eV": -3.6, "upper_mark_eV": -2.4}, "Sn 5s": {"electrons_per_atom": 1.5, "centre_eV": -7.63, "lower_mark_eV": -9.5, "upper_mark_eV": -3.6}, "Sn 5p": {"electrons_per_atom": 3.4, "centre_eV": -2.34, "lower_mark_eV": -5.7, "upper_mark_eV": -0.6}}, "states_at_the_fermi_level_per_eV_per_atom": 0.2, "mean_states_per_eV_per_atom_in_ranges_from_the_fermi_level": {"−1.5 to 0 eV": 0.48, "−0.3 to 0 eV": 0.29, "0 to 0.3 eV": 0.21, "0 to 1.5 eV": 0.36}, "shares_at_the_fermi_level_percent": {"Sn 5p": 48, "Sr 4d": 40, "Cu 3d": 4, "Sn 5s": 2, "the rest": 7}, "states_at_the_fermi_level_per_eV_per_atom_of_its_element": {"Sr 4d": 0.23, "Cu 3d": 0.041, "Sn 5s": 0.007, "Sn 5p": 0.19}}, "structure": {"cell": {"a": 9.23, "b": 9.626, "c": 16.036}, "sites": [["Sr", "8f", 0.25, 0.25, 0.25], ["Sr", "8h", 0, 0.2408, 0], ["Cu", "8i", 0, 0, 0.3317], ["Sn", "8i", 0, 0, 0.1747], ["Sn", "16n", 0.2332, 0, 0.4125]], "relaxed_in": "r²SCAN", "starting_structure": "a calculated one from the Alexandria database"}, "ground_state": {"method": "r²SCAN", "program": "our DFT code", "energy_above_hull_meV_per_atom": 11, "magnetic_order": "none"}, "notes_on_the_results": {"notes": ["Within 1.5 eV of the Fermi level the density of states, per eV and atom and averaged over about 0.1 eV, is highest (0.89) at the lower end of that range. Within 1.5 eV of the Fermi level it is lowest (0.19) at +0.05 eV."]}, "run_times": {"this_property": ["Our DFT code, r²SCAN single point with density of states, 2 runs (12 atoms, 6×6×6 k-mesh, 11×11×11 k-mesh for the density of states): 50 to 58 s each on 16 vCPUs (AMD EPYC).", "Of these, the runs added for the analysis of the shells (methods run: r²SCAN) used 15 vCPU-minutes.", "Of these, the runs added for the analysis of the Fermi level (methods run: r²SCAN) used 13 vCPU-minutes.", "A calculation may also rest on runs that weren't added for it."]}}